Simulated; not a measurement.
{"formula": "GdScS3", "space_group": "Pnma", "property": "the band gap in LAK, TASK, mTASK or HLE17, semilocal stand-ins for a hybrid", "method": {"name": "a meta-GGA made for gaps, starting from the crystal as relaxed in r²SCAN", "program": "VASP 6.6.1", "settings": {"functional": "LAK"}, "run_in": "LAK", "in_general": "Each meta-GGA is self-consistent on the ground state's structure and magnetic order, without spin–orbit coupling. In our tests against measured gaps, mean errors for s–p semiconductors and wide-gap insulators were: TASK +0.1 and −0.5 eV, mTASK +0.4 and +0.5, LAK −0.2 and −2.4, HLE17 −0.3 and −1.7, and r²SCAN −0.6 and −2.5. All were low for oxides with empty d shells, and TASK averaged −0.7 in oxides and fluorides. VASP gives the levels, and our own scripts find the band edges. Any check in GPAW calls Libxc through a wrapper of our own for LAK and HLE17, and makes some of its PAW files afresh.", "caveats": ["In an insulator, potentials of this kind put the f levels of Gd too near the Fermi level. So a real gap that involves them usually comes out too small, and is often missing where the shell holds electrons."]}, "notes": ["In an insulator, potentials of this kind put the f levels of Gd too near the Fermi level. So a real gap that involves them usually comes out too small, and is often missing where the shell holds electrons."], "structure": {"cell": {"a": 7.055, "b": 9.525, "c": 6.418}, "sites": [["Gd", "4c", 0.0993, 0.25, 0.4611], ["Sc", "4a", 0, 0, 0], ["S", "4c", 0.4549, 0.25, 0.6396], ["S", "8d", 0.1855, 0.5681, 0.6769]], "relaxed_in": "r²SCAN", "starting_structure": "a measured one from the Crystallography Open Database"}, "values": {"band_gap_in_LAK_in_eV": 2.41, "excess_of_the_least_direct_gap_over_the_band_gap_in_LAK_in_eV": 0}, "notes_on_the_results": {"notes": ["Band gap in LAK, by VASP, on the structure and in the magnetic order that r²SCAN gave: 2.41 eV, direct, at Γ.", "Band gap in r²SCAN itself, by our DFT code in the ground state: 2.09 eV, direct, at Γ.", "Moments within atomic spheres in LAK: Gd 6.99 μB (r²SCAN has 6.97)."]}, "run_times": {"this_calculation": ["VASP, LAK ground state and band-edge search, including its r²SCAN start (20 atoms, 24 k-points, spin-polarised): 43 min on 16 vCPUs (AMD EPYC)."]}}